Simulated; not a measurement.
{"formula": "Au2SnBi", "space_group": "R3m", "property": "electric field gradients and quadrupole couplings", "method": {"name": "r²SCAN+rVV10", "program": "dft", "known_error": "These runs use's own PAW data, which differ from the ground state's."}, "notes": ["Spin–orbit coupling is left out, which can move the gradients at and beside Au, Sn and Bi. In our tests it moved some heavy elements' by next to nothing, and Bi's in Bi₂Se₃ by over half."], "caution": "Some of these results are doubtful; see the notes after them.", "values": {"sites": {"Au1": {"Vzz_1e21_V_per_m2": -4.87, "asymmetry": 0.0, "isotope": "197Au", "quadrupole_coupling_size_MHz": 64.4, "highest_NQR_line_MHz": 32.2}, "Au2": {"Vzz_1e21_V_per_m2": -4.77, "asymmetry": 0.0, "isotope": "197Au", "quadrupole_coupling_size_MHz": 63.1, "highest_NQR_line_MHz": 31.6}, "Sn": {"Vzz_1e21_V_per_m2": 3.8, "asymmetry": 0.0}, "Bi": {"Vzz_1e21_V_per_m2": 1.37, "asymmetry": 0.0, "Vzz_axis": "along c", "isotope": "209Bi", "quadrupole_coupling_size_MHz": 14.0, "highest_NQR_line_MHz": 2.33}}}, "structure": {"cell": {"a": 4.142, "c": 19.633}, "sites": [["Au", "3a", 0, 0, 0], ["Au", "3a", 0, 0, 0.152], ["Sn", "3a", 0, 0, 0.4076], ["Bi", "3a", 0, 0, 0.5784]], "relaxed_in": "r²SCAN+rVV10", "starting_structure": "a calculated one from the Alexandria database"}, "ground_state": {"method": "r²SCAN+rVV10", "program": "dft", "energy_above_hull_meV_per_atom": 73, "magnetic_order": "none"}, "notes_on_the_results": {"notes": ["The gradients are for atoms at rest. Vzz is the tensor's principal value of largest size. A coupling is the size of eQVzz/h, for the isotope's tabulated quadrupole moment Q (Stone, IAEA, INDC(NDS)-0833, 2021, and for Bi arXiv:2503.19488). A site's number counts its element's sites in the structure's order.", "By Löwdin's projections in the DFT code, Bi's p orbital along the axis of Vzz holds 1.05 electrons, and the two across it 1.10 each on average. These counts move charge from anions to cations, so they compare only between sites with like neighbours, and to about 0.03 electron. In our tests an imbalance of under 0.2 electron followed the gradient poorly.", "The gradient at Au1 and Au2 is less sure than the known error says. Those of linear gold(I) were 11 to 38% too small, and those of square-planar gold(III) up to 1.9 mm/s off, most of all where the measured one is near zero.", "At Au1, Au2 and Sn, a coarser mesh of k-points may change the gradient by up to a quarter, or by 0.04 × 10²¹ V/m² where it is small.", "The remaining notes are on the crystal's structure and ground state.", "The crystal lies 73 meV per atom above another structure of this formula, one from Alexandria in space group Pmmn."]}, "run_times": {"this_property": ["r²SCAN+rVV10 single point with electric field gradients (4 atoms, 10,976 k-points): 4.4 min on 4 vCPUs (Intel Xeon).", "r²SCAN+rVV10 single point with electric field gradients on a coarser k-mesh as a check (4 atoms, 4,000 k-points): 48 s on 4 vCPUs (Intel Xeon).", "r²SCAN+rVV10 single point (4 atoms, 2,560 k-points): 24 s on 4 vCPUs (AMD EPYC).", "Together these used 23 vCPU-minutes."]}}